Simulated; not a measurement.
{"formula": "CaHfGeO5", "space_group": "C2/c", "property": "Bader charges", "method": {"name": "r²SCAN, with Bader's analysis of the density", "program": "our DFT code", "known_error": "In our tests on over 100 crystals, our DFT code's and VASP's mean charges of an element differed by 0.01 e in the median, and by about 0.3 e at most, in perchlorates, where our DFT code's match a calculation with all the electrons."}, "notes": ["A Bader charge is not an oxidation state: in a salt it's usually smaller, and in an alloy it also counts how the atoms share the space.", "Our own script averages the atoms' charges, and gives any maximum of the density on a bond between two like atoms of a non-metal or metalloid to those atoms.", "The values leave out spin–orbit coupling.", "The remaining notes are on the crystal's structure and ground state.", "The gap in r²SCAN is typically 20 to 30% too narrow, by our tests."], "structure": {"cell": {"a": 6.829, "b": 9.104, "c": 7.44, "beta": 113.41}, "sites": [["Ca", "4e", 0, 0.3295, 0.25], ["Hf", "4a", 0, 0, 0], ["Ge", "4e", 0, 0.6788, 0.25], ["O", "4e", 0, 0.0838, 0.25], ["O", "8f", 0.1112, 0.2104, 0.6212], ["O", "8f", 0.1796, 0.4425, 0.9179]], "relaxed_in": "r²SCAN", "starting_structure": "a calculated one from the Alexandria database"}, "values": {"mean_charges_e": {"Ca": 1.65, "Hf": 2.75, "Ge": 2.46, "O": -1.37}, "mean_basin_volumes_Å3": {"Ca": 12.7, "Hf": 9.8, "Ge": 7.8, "O": 15.2}}, "ground_state": {"method": "r²SCAN", "program": "our DFT code", "energy_above_hull_meV_per_atom": 0, "magnetic_order": "none"}, "run_times": {"this_property": ["Our DFT code, r²SCAN single point with Bader charges (16 atoms, 192 k-points): 10 s on 16 vCPUs (AMD EPYC)."]}}